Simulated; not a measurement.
{"formula": "Ta2NbAl", "space_group": "P4/mmm", "property": "relaxed structure and formation energy", "method": {"name": "r²SCAN", "program": "dft", "known_error": "On alloys and other crystals with few anions or none in our tests, it missed measured formation enthalpies by 0.05 eV per atom and volumes by 1.5% on average. Its competing phases and elements may have used any of our builds. Put on one zero, their energies agreed within 0.13 meV per atom in nine of ten, but about one magnetic run in fifty ended in another state."}, "notes": ["A learned potential took the relaxation's first steps, and DFT finished it. No distortion of lower symmetry was looked for, except any that an order of spins or orbitals brings, so the crystal may be unstable against one.", "The values with spin–orbit coupling rest on a further run, with no atom moved. All the others leave it out.", "The hull is built from a list of measured and predicted phases of these elements, in the same method. Most of those were relaxed by a learned potential and then loosely by DFT, which in a few left the potential's cell as it was.", "In our tests the cohesive energies of 22 transition metals missed by 0.4 eV per atom on average, and a compound carries its elements' errors in proportion.", "The states at the Fermi level are averaged over about 0.1 eV.", "The formation energy is relative to bcc Ta, bcc Nb and fcc Al.", "Our list of phases has no other structure of this formula, so none was compared."], "structure": {"cell": {"a": 4.414, "c": 3.566}, "sites": [["Ta", "2e", 0, 0.5, 0.5], ["Nb", "1a", 0, 0, 0], ["Al", "1c", 0.5, 0.5, 0]], "relaxed_in": "r²SCAN", "before_relaxation": {"source": "a calculated one from the Alexandria database", "space_group": "P4/mmm", "cell": {"a": 4.434, "c": 3.576}, "sites": [["Ta", "2e", 0, 0.5, 0.5], ["Nb", "1a", 0, 0, 0], ["Al", "1c", 0.5, 0.5, 0]]}}, "values": {"formation_energy_eV_per_atom": -0.185, "energy_above_hull_meV_per_atom": 63, "cohesive_energy_eV_per_atom": 6.67, "band_gap_eV": 0.0, "states_at_fermi_level_per_eV_per_atom": 0.48, "unenhanced_sommerfeld_coefficient_mJ_per_K2_per_mol_of_atoms": 1.12, "density_g_per_cm3": 11.52, "volume_Å3_per_atom": 17.37, "magnetic_order": "none", "formation_energy_with_spin_orbit_eV_per_atom": -0.192, "band_gap_with_spin_orbit_eV": 0.0, "states_at_fermi_level_with_spin_orbit_per_eV_per_atom": 0.58, "dimensions_of_bonding": 3, "is_polar": false, "nearest_neighbours_Å": {"Ta–Al": 2.84, "Ta–Nb": 2.84}, "neighbours": {"Ta": "4 Nb at 2.84 Å, 4 Al at 2.84 Å and 6 Ta (4 at 3.12 and 2 at 3.57 Å)", "Nb": "8 Ta at 2.84 Å, 4 Al at 3.12 Å and 2 Nb at 3.57 Å", "Al": "8 Ta at 2.84 Å and 4 Nb at 3.12 Å"}, "shortest_distances_of_other_pairs_Å": {"Al–Al": 3.57}, "lowest_mixture_of_other_formulas": [{"formula": "Ta7Al", "space_group": "F4_132", "share_of_atoms": 0.4, "formation_energy_eV_per_atom": -0.124, "structure_is_from": "our own calculations"}, {"formula": "Nb2Al", "space_group": "P4_2/mnm", "share_of_atoms": 0.375, "formation_energy_eV_per_atom": -0.349, "structure_is_from": "the Materials Project"}, {"formula": "Ta2Al", "space_group": "P4_2/mnm", "share_of_atoms": 0.225, "formation_energy_eV_per_atom": -0.302, "structure_is_from": "the Materials Project"}], "energy_above_that_mixture_meV_per_atom": 63}, "notes_on_the_results": {"notes": ["No lower state came from starting with parallel spins."]}, "run_times": {"relaxation_and_ground_state": ["The learned potential PET-MAD, first guess at the structure, which DFT may not use (4 atoms): 11 s on 4 vCPUs (AMD EPYC).", "r²SCAN single point, 4 runs (4 atoms): from 4 s to 6 s (both of those: 432 k-points, spin-polarised, light settings) on 4 vCPUs, summing to 21 s.", "r²SCAN relaxation (4 atoms, 504 k-points, 6 steps): 6 s on 4 vCPUs (AMD EPYC).", "r²SCAN relaxation (4 atoms, 3,146 k-points, 4 steps): 10 s on 16 vCPUs (AMD EPYC).", "r²SCAN single point with band energies (4 atoms, 686 k-points, bands at 291 k-points): 7 s on 4 vCPUs (AMD EPYC).", "r²SCAN single point with density of states (4 atoms, 2,000 k-points): 15 s on 4 vCPUs (Intel Xeon).", "r²SCAN+SOC single point with density of states (4 atoms, 2,000 k-points): 11 s on 16 vCPUs (AMD EPYC).", "Together these used 9.6 vCPU-minutes."]}}